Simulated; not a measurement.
{"material": "GaSb/Hg₀.₁₈₇₅Cd₀.₈₁₂₅S₀.₇₅Te₀.₂₅ on GaSb(110)", "family": "junctions between semiconductors of different families", "design": {"substrate": "GaSb", "face": "110", "first": "GaSb", "second": "Hg0.1875Cd0.8125S0.75Te0.25"}, "junction": "GaSb/Hg₀.₁₈₇₅Cd₀.₈₁₂₅S₀.₇₅Te₀.₂₅ on GaSb(110)", "substrate": "GaSb", "face": "110", "method": "VASP. Each layer is strained to the substrate's lattice and relaxed in r²SCAN+rVV10. Its band edges are HSE06's, plus the shift that spin–orbit coupling gives the valence edge in r²SCAN. A superlattice of the two, relaxed in r²SCAN, lines them up. An alloy's conduction edge is the centre of its lowest unfolded valley. Its valence edge comes from the centre of its cell's three top levels, split again by the standard three-band formula, with its parents' calculated splitting under this strain and the cell's own strength of spin–orbit coupling.", "check_against_measurements": {"summary": "Against 14 measured junctions between families, the barrier for holes missed by 0.38 eV on average and by up to 0.75. Ten have germanium or its tin alloy as one side, six of them from one laboratory, and all ten steps came out too large in size. Only two join a III–V to a II–VI, and both came out about 0.2 eV too small. The other two, with silicon and copper chloride, came out 0.6 eV too small, and silicon-rich layers were left out of these rules after that was seen. Ten were measured on (001), where the offset depends on the interface's make-up, and all were calculated on (110). Barriers for electrons missed by 0.34 on average, their changes were no better than predicting none, and the gaps weren't scored.", "properties": {"barrier for holes": {"bar": "missed, with values 0.38 eV off on average against a bar of 0.34, though its error in a change is 0.17 where predicting no change has 0.49", "least_change_taken_as_resolved": "0.65 eV"}}, "failed": {"barrier for electrons": "an error in a change of 0.34 eV, against a bar of 0.17 and 0.33 for predicting no change"}}, "limits": "The atoms are at rest and the interfaces abrupt. Each layer is taken as coherent and uniform, whether or not it could be grown so. This method's gaps are mostly too small, by up to about 0.3 eV in cubic III–V compounds, 0.5 in cubic II–VI ones and 0.9 in ZnO, so it can close a narrow gap that is really open. Real interfaces between families mix and dope each other, which is left out. Against the centre of the top levels in cells of 256 atoms, in r²SCAN without spin–orbit coupling, an alloy's valence edge was mostly within 0.04 eV, but up to 0.12 too low in alloys of very unlike anions, whose highest, partly localised level lay up to 0.18 above it. The small cell also mixes the valleys, so the conduction edge can lie 0.3 eV above the cell's lowest level, and is then uncertain by about 0.1.", "definition": "A barrier is the step in energy that a carrier meets in passing from the first layer into the second, as the mean of the superlattice's two interfaces. For electrons it is the second layer's conduction edge less the first's, and for holes the first layer's valence edge less the second's.", "barriers_eV": {"HSE06": {"electrons": -0.776, "holes": 1.125}, "HSE06 with spin–orbit coupling": {"electrons": -0.776, "holes": 1.248}}, "alignment_as_calculated": "of type III (a broken gap), with electrons in the second layer and holes in the first, whose edges overlap by 0.18 eV (within the method's error of touching)", "first_layer": {"material": "GaSb", "cell": "four atoms", "unstrained_a_by_Vegards_law_A": 6.109, "mean_strain_in_plane_percent": 0.0, "strain_along_growth_axis_percent": 0.0, "mean_tensile_stress_in_plane_GPa": -0.1, "mean_bond_lengths_A": {"Ga–Sb": 2.645}, "band_gap_eV": {"HSE06": 0.815, "HSE06 with spin–orbit coupling": 0.593}, "HSE06_valleys_above_conduction_edge_eV": {"Γ": [-0.0], "L": [0.19, 0.19, 0.19, 0.19], "Δ": [0.55, 0.55, 0.55], "X": [0.6, 0.6, 0.6]}, "r2SCAN_splitting_of_top_two_valence_bands_eV": 0.0, "structure_before_relaxing": {"cell_A": [[4.32, 0.0, 0.0], [0.0, 6.109, 0.0], [0.0, 0.0, 4.32]], "symbols": ["Ga", "Sb", "Ga", "Sb"], "positions_A": [[0.0, 0.0, 1.08], [0.0, 1.527, 3.24], [2.16, 3.054, 3.24], [2.16, 4.582, 1.08]]}, "structure_after_relaxing": {"cell_A": [[4.32, 0.0, 0.0], [0.0, 6.109, 0.0], [0.0, 0.0, 4.32]], "symbols": ["Ga", "Sb", "Ga", "Sb"], "positions_A": [[0.0, 0.0, 1.08], [0.0, 1.527, 3.24], [2.16, 3.054, 3.24], [2.16, 4.582, 1.08]]}}, "second_layer": {"material": "Hg0.1875Cd0.8125S0.75Te0.25", "cell": "one special quasirandom structure of 32 atoms", "unstrained_a_by_Vegards_law_A": 6.036, "mean_strain_in_plane_percent": 1.21, "strain_along_growth_axis_percent": -1.38, "mean_tensile_stress_in_plane_GPa": 1.1, "mean_bond_lengths_A": {"Cd–S": 2.567, "Cd–Te": 2.796, "Hg–S": 2.601, "Hg–Te": 2.785}, "band_gap_eV": {"HSE06": 1.165, "HSE06 with spin–orbit coupling": 1.065}, "HSE06_valleys_above_conduction_edge_eV": {"Γ": [0.0], "L": [1.72, 1.67, 1.92, 1.93], "X": [2.48, 2.5, 2.42], "Δ": [2.57, 2.58, 2.52]}, "splitting_of_top_two_valence_bands_from_its_parents_under_this_strain_eV": 0.069, "small_cells_own_highest_level_above_the_valence_edge_eV": 0.082, "structure_before_relaxing": {"cell_A": [[8.639, 0.0, 0.0], [0.0, 12.218, 0.0], [0.0, 0.0, 8.475]], "symbols": ["Cd", "S", "Hg", "S", "Cd", "Te", "Hg", "Te", "Cd", "S", "Hg", "S", "Cd", "Te", "Cd", "S", "Cd", "S", "Cd", "S", "Cd", "S", "Cd", "S", "Cd", "S", "Cd", "S", "Cd", "Te", "Cd", "S"], "positions_A": [[0.0, 0.0, 1.059], [0.0, 1.527, 3.178], [2.16, 3.054, 3.178], [2.16, 4.582, 1.059], [0.0, 0.0, 5.297], [0.0, 1.527, 7.415], [2.16, 3.054, 7.415], [2.16, 4.582, 5.297], [0.0, 6.109, 1.059], [0.0, 7.636, 3.178], [2.16, 9.164, 3.178], [2.16, 10.691, 1.059], [0.0, 6.109, 5.297], [0.0, 7.636, 7.415], [2.16, 9.164, 7.415], [2.16, 10.691, 5.297], [4.32, 0.0, 1.059], [4.32, 1.527, 3.178], [6.48, 3.054, 3.178], [6.48, 4.582, 1.059], [4.32, 0.0, 5.297], [4.32, 1.527, 7.415], [6.48, 3.054, 7.415], [6.48, 4.582, 5.297], [4.32, 6.109, 1.059], [4.32, 7.636, 3.178], [6.48, 9.164, 3.178], [6.48, 10.691, 1.059], [4.32, 6.109, 5.297], [4.32, 7.636, 7.415], [6.48, 9.164, 7.415], [6.48, 10.691, 5.297]]}, "structure_after_relaxing": {"cell_A": [[8.639, 0.0, 0.0], [0.0, 12.218, 0.0], [0.0, 0.0, 8.418]], "symbols": ["Cd", "S", "Hg", "S", "Cd", "Te", "Hg", "Te", "Cd", "S", "Hg", "S", "Cd", "Te", "Cd", "S", "Cd", "S", "Cd", "S", "Cd", "S", "Cd", "S", "Cd", "S", "Cd", "S", "Cd", "Te", "Cd", "S"], "positions_A": [[0.007, -0.166, 1.193], [-0.059, 1.48, 3.127], [2.145, 2.787, 3.119], [2.178, 4.548, 1.167], [0.0, -0.127, 5.1], [-0.048, 1.495, 7.377], [2.285, 3.025, 7.501], [2.184, 4.61, 5.206], [0.013, 5.946, 1.185], [-0.043, 7.687, 3.109], [2.174, 9.062, 3.163], [2.202, 10.75, 1.135], [-0.179, 6.123, 5.126], [-0.016, 7.708, 7.41], [2.166, 9.451, 7.346], [2.198, 10.77, 5.16], [4.325, -0.004, 1.065], [4.368, 1.488, 3.133], [6.474, 2.96, 3.135], [6.458, 4.556, 1.124], [4.326, 0.03, 5.237], [4.37, 1.482, 7.38], [6.326, 3.171, 7.376], [6.462, 4.527, 5.184], [4.304, 5.971, 1.205], [4.367, 7.697, 3.102], [6.47, 9.159, 3.13], [6.445, 10.768, 1.145], [4.507, 6.157, 5.104], [4.341, 7.701, 7.409], [6.479, 9.485, 7.375], [6.445, 10.754, 5.163]]}}, "superlattice_before_relaxing": {"cell_A": [[8.639, 0.0, 0.0], [0.0, 12.218, 0.0], [0.0, 0.0, 34.115]], "symbols": ["Ga", "Sb", "Ga", "Sb", "Ga", "Sb", "Ga", "Sb", "Ga", "Sb", "Ga", "Sb", "Ga", "Sb", "Ga", "Sb", "Ga", "Sb", "Ga", "Sb", "Ga", "Sb", "Ga", "Sb", "Ga", "Sb", "Ga", "Sb", "Ga", "Sb", "Ga", "Sb", "Ga", "Sb", "Ga", "Sb", "Ga", "Sb", "Ga", "Sb", "Ga", "Sb", "Ga", "Sb", "Ga", "Sb", "Ga", "Sb", "Ga", "Sb", "Ga", "Sb", "Ga", "Sb", "Ga", "Sb", "Ga", "Sb", "Ga", "Sb", "Ga", "Sb", "Ga", "Sb", "Cd", "S", "Hg", "S", "Cd", "Te", "Hg", "Te", "Cd", "S", "Hg", "S", "Cd", "Te", "Cd", "S", "Cd", "S", "Cd", "S", "Cd", "S", "Cd", "S", "Cd", "S", "Cd", "S", "Cd", "Te", "Cd", "S", "Cd", "S", "Hg", "S", "Cd", "Te", "Hg", "Te", "Cd", "S", "Hg", "S", "Cd", "Te", "Cd", "S", "Cd", "S", "Cd", "S", "Cd", "S", "Cd", "S", "Cd", "S", "Cd", "S", "Cd", "Te", "Cd", "S"], "positions_A": [[0.0, -0.0, 1.08], [0.0, 1.527, 3.24], [2.16, 3.054, 3.24], [2.16, 4.582, 1.08], [0.0, -0.0, 5.4], [0.0, 1.527, 7.56], [2.16, 3.054, 7.56], [2.16, 4.582, 5.4], [0.0, -0.0, 9.719], [0.0, 1.527, 11.879], [2.16, 3.054, 11.879], [2.16, 4.582, 9.719], [0.0, -0.0, 14.039], [0.0, 1.527, 16.199], [2.16, 3.054, 16.199], [2.16, 4.582, 14.039], [0.0, 6.109, 1.08], [0.0, 7.636, 3.24], [2.16, 9.164, 3.24], [2.16, 10.691, 1.08], [0.0, 6.109, 5.4], [0.0, 7.636, 7.56], [2.16, 9.164, 7.56], [2.16, 10.691, 5.4], [0.0, 6.109, 9.719], [0.0, 7.636, 11.879], [2.16, 9.164, 11.879], [2.16, 10.691, 9.719], [0.0, 6.109, 14.039], [0.0, 7.636, 16.199], [2.16, 9.164, 16.199], [2.16, 10.691, 14.039], [4.32, -0.0, 1.08], [4.32, 1.527, 3.24], [6.48, 3.054, 3.24], [6.48, 4.582, 1.08], [4.32, -0.0, 5.4], [4.32, 1.527, 7.56], [6.48, 3.054, 7.56], [6.48, 4.582, 5.4], [4.32, -0.0, 9.719], [4.32, 1.527, 11.879], [6.48, 3.054, 11.879], [6.48, 4.582, 9.719], [4.32, -0.0, 14.039], [4.32, 1.527, 16.199], [6.48, 3.054, 16.199], [6.48, 4.582, 14.039], [4.32, 6.109, 1.08], [4.32, 7.636, 3.24], [6.48, 9.164, 3.24], [6.48, 10.691, 1.08], [4.32, 6.109, 5.4], [4.32, 7.636, 7.56], [6.48, 9.164, 7.56], [6.48, 10.691, 5.4], [4.32, 6.109, 9.719], [4.32, 7.636, 11.879], [6.48, 9.164, 11.879], [6.48, 10.691, 9.719], [4.32, 6.109, 14.039], [4.32, 7.636, 16.199], [6.48, 9.164, 16.199], [6.48, 10.691, 14.039], [0.007, 12.052, 18.472], [8.581, 1.48, 20.406], [2.145, 2.787, 20.398], [2.178, 4.548, 18.446], [0.0, 12.091, 22.379], [8.592, 1.495, 24.655], [2.285, 3.025, 24.78], [2.184, 4.61, 22.485], [0.013, 5.946, 18.464], [8.596, 7.687, 20.388], [2.174, 9.062, 20.442], [2.202, 10.75, 18.414], [8.46, 6.123, 22.405], [8.623, 7.708, 24.689], [2.166, 9.451, 24.624], [2.198, 10.77, 22.439], [4.325, 12.214, 18.344], [4.368, 1.488, 20.412], [6.474, 2.96, 20.414], [6.458, 4.556, 18.403], [4.326, 0.03, 22.516], [4.37, 1.482, 24.659], [6.326, 3.171, 24.655], [6.462, 4.527, 22.463], [4.304, 5.971, 18.484], [4.367, 7.697, 20.381], [6.47, 9.159, 20.408], [6.445, 10.768, 18.424], [4.507, 6.157, 22.383], [4.341, 7.701, 24.688], [6.479, 9.485, 24.654], [6.445, 10.754, 22.442], [0.007, 12.052, 26.89], [8.581, 1.48, 28.824], [2.145, 2.787, 28.816], [2.178, 4.548, 26.864], [0.0, 12.091, 30.797], [8.592, 1.495, 33.074], [2.285, 3.025, 33.198], [2.184, 4.61, 30.903], [0.013, 5.946, 26.882], [8.596, 7.687, 28.806], [2.174, 9.062, 28.86], [2.202, 10.75, 26.832], [8.46, 6.123, 30.823], [8.623, 7.708, 33.107], [2.166, 9.451, 33.042], [2.198, 10.77, 30.857], [4.325, 12.214, 26.762], [4.368, 1.488, 28.83], [6.474, 2.96, 28.832], [6.458, 4.556, 26.821], [4.326, 0.03, 30.934], [4.37, 1.482, 33.077], [6.326, 3.171, 33.073], [6.462, 4.527, 30.881], [4.304, 5.971, 26.902], [4.367, 7.697, 28.799], [6.47, 9.159, 28.827], [6.445, 10.768, 26.842], [4.507, 6.157, 30.801], [4.341, 7.701, 33.106], [6.479, 9.485, 33.072], [6.445, 10.754, 30.86]]}, "superlattice_after_relaxing": {"cell_A": [[8.639, 0.0, 0.0], [0.0, 12.218, 0.0], [0.0, 0.0, 34.115]], "symbols": ["Ga", "Sb", "Ga", "Sb", "Ga", "Sb", "Ga", "Sb", "Ga", "Sb", "Ga", "Sb", "Ga", "Sb", "Ga", "Sb", "Ga", "Sb", "Ga", "Sb", "Ga", "Sb", "Ga", "Sb", "Ga", "Sb", "Ga", "Sb", "Ga", "Sb", "Ga", "Sb", "Ga", "Sb", "Ga", "Sb", "Ga", "Sb", "Ga", "Sb", "Ga", "Sb", "Ga", "Sb", "Ga", "Sb", "Ga", "Sb", "Ga", "Sb", "Ga", "Sb", "Ga", "Sb", "Ga", "Sb", "Ga", "Sb", "Ga", "Sb", "Ga", "Sb", "Ga", "Sb", "Cd", "S", "Hg", "S", "Cd", "Te", "Hg", "Te", "Cd", "S", "Hg", "S", "Cd", "Te", "Cd", "S", "Cd", "S", "Cd", "S", "Cd", "S", "Cd", "S", "Cd", "S", "Cd", "S", "Cd", "Te", "Cd", "S", "Cd", "S", "Hg", "S", "Cd", "Te", "Hg", "Te", "Cd", "S", "Hg", "S", "Cd", "Te", "Cd", "S", "Cd", "S", "Cd", "S", "Cd", "S", "Cd", "S", "Cd", "S", "Cd", "S", "Cd", "Te", "Cd", "S"], "positions_A": [[-0.004, 0.121, 1.246], [0.002, 1.755, 3.315], [2.17, 3.257, 3.408], [2.186, 4.78, 1.278], [0.002, 0.206, 5.455], [0.003, 1.733, 7.615], [2.164, 3.257, 7.671], [2.158, 4.802, 5.531], [0.001, 0.206, 9.768], [0.003, 1.737, 11.915], [2.164, 3.259, 11.985], [2.163, 4.788, 9.822], [-0.0, 0.223, 14.066], [0.008, 1.696, 16.236], [2.165, 3.213, 16.265], [2.164, 4.803, 14.138], [-0.036, 6.205, 1.185], [0.001, 7.852, 3.264], [2.173, 9.384, 3.285], [2.18, 10.896, 1.126], [-0.0, 6.33, 5.443], [0.001, 7.848, 7.611], [2.162, 9.374, 7.641], [2.157, 10.888, 5.466], [0.001, 6.314, 9.766], [0.001, 7.848, 11.918], [2.164, 9.375, 11.984], [2.162, 10.899, 9.807], [0.001, 6.331, 14.072], [0.006, 7.789, 16.257], [2.164, 9.307, 16.295], [2.161, 10.907, 14.157], [4.325, 0.212, 1.069], [4.322, 1.745, 3.249], [6.474, 3.268, 3.329], [6.457, 4.688, 1.116], [4.32, 0.195, 5.408], [4.322, 1.728, 7.583], [6.482, 3.26, 7.643], [6.484, 4.795, 5.483], [4.322, 0.21, 9.754], [4.323, 1.734, 11.916], [6.482, 3.263, 11.989], [6.48, 4.785, 9.811], [4.323, 0.223, 14.079], [4.317, 1.687, 16.264], [6.48, 3.199, 16.3], [6.48, 4.796, 14.16], [4.363, 6.254, 1.237], [4.326, 7.856, 3.321], [6.474, 9.383, 3.316], [6.46, 10.898, 1.17], [4.322, 6.315, 5.47], [4.323, 7.849, 7.621], [6.481, 9.375, 7.651], [6.485, 10.893, 5.483], [4.322, 6.315, 9.771], [4.324, 7.851, 11.917], [6.482, 9.377, 11.981], [6.481, 10.901, 9.81], [4.323, 6.333, 14.065], [4.317, 7.786, 16.249], [6.48, 9.292, 16.276], [6.482, 10.904, 14.152], [0.008, 11.982, 18.216], [8.579, 1.25, 20.307], [2.149, 2.566, 20.247], [2.157, 4.401, 18.288], [0.003, 11.896, 22.305], [8.595, 1.285, 24.592], [2.278, 2.843, 24.669], [2.189, 4.387, 22.346], [0.01, 5.911, 18.299], [8.589, 7.484, 20.365], [2.166, 8.835, 20.411], [2.162, 10.509, 18.321], [8.458, 5.889, 22.352], [8.624, 7.48, 24.63], [2.161, 9.23, 24.541], [2.199, 10.569, 22.37], [4.317, 11.995, 18.281], [4.373, 1.253, 20.387], [6.475, 2.737, 20.332], [6.484, 4.408, 18.336], [4.325, -0.168, 22.503], [4.361, 1.281, 24.631], [6.325, 2.954, 24.576], [6.455, 4.305, 22.378], [4.311, 5.89, 18.273], [4.374, 7.493, 20.311], [6.476, 8.96, 20.347], [6.481, 10.525, 18.282], [4.509, 5.948, 22.307], [4.335, 7.477, 24.622], [6.479, 9.257, 24.562], [6.445, 10.556, 22.365], [0.002, 11.849, 26.84], [8.577, 1.259, 28.789], [2.143, 2.576, 28.72], [2.177, 4.336, 26.775], [-0.004, 11.886, 30.789], [8.631, 1.378, 33.037], [2.312, 3.016, 33.354], [2.183, 4.343, 30.847], [0.009, 5.733, 26.836], [8.59, 7.457, 28.772], [2.162, 8.843, 28.753], [2.194, 10.535, 26.742], [8.473, 5.849, 30.766], [8.62, 7.541, 33.009], [2.152, 9.334, 32.965], [2.189, 10.563, 30.737], [4.322, 11.996, 26.726], [4.362, 1.259, 28.799], [6.464, 2.73, 28.727], [6.454, 4.343, 26.737], [4.315, -0.195, 30.916], [4.337, 1.31, 33.079], [6.312, 3.019, 33.002], [6.449, 4.302, 30.764], [4.304, 5.767, 26.857], [4.362, 7.475, 28.771], [6.468, 8.938, 28.732], [6.446, 10.547, 26.75], [4.48, 5.905, 30.762], [4.336, 7.554, 33.039], [6.485, 9.372, 33.004], [6.442, 10.554, 30.749]]}, "run_times": ["r²SCAN+rVV10 relaxation of a strained layer in VASP, 2 runs (4 to 32 atoms): 118 to 3,001 s each on 16 vCPUs (AMD EPYC).", "r²SCAN and HSE06 levels of a strained layer in VASP, 2 runs (4 to 32 atoms): 167 to 2,280 s each on 16 vCPUs (AMD EPYC, Intel Xeon).", "r²SCAN levels of a strained layer, without and with spin–orbit coupling, in VASP, 2 runs (4 to 32 atoms): 142 to 1,039 s each on 16 vCPUs (AMD EPYC).", "r²SCAN relaxation of the superlattice in VASP, 3 runs (128 atoms): 2,561 to 4,392 s each on 60 vCPUs (AMD EPYC)."]}